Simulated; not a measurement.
{"material": "amorphous SiO₂/largely crystalline HfO₂ with an oxide layer of Ce, at 3.6×10¹⁴ cations/cm²", "family": "thinner and thicker dipole layers between amorphous silica and largely crystalline hafnia", "design": {"dopant": "Ce", "codopant": null, "share": 50, "cations": 4}, "added_cations_1e14_per_cm2": {"Ce": 3.63}, "method": "Learned potentials made this structure. NEP89 quenched the two films, and PET-MAD relaxed them, and then, with every mass set to 25 u, melted the middle of the stack at 5000 K, held it at 3200 K for 4.5 ps, cooled it to 1400 K in 9 ps and then to 100 K, and relaxed it. r²SCAN at 500 eV (PAW, Γ point, dipole correction) then relaxed it for up to 12 steps, towards 0.12 eV/Å. Atoms tagged 0 stayed where the potentials put them, and those tagged 2 moved as one body. The undoped stacks' and crystalline oxides' values were calculated beforehand in the DFT code, with the same PAW files. A threshold shift is the vacuum step of a blank, which is the same stack with a layer of HfO₂, less this stack's. The blank's layer has as many cations as this one. What HSE06 adds to the blank is taken from a blank with eight. No cell was tested for whether bonds still join the silica to the hafnia.", "check_against_measurements": "At this dose the method failed its check. With La, Al and Y, mean shifts from the blank were 0.165 V off, where predicting no shift gives 0.166, though the three came out in the measured order. From the stack with no layer, which wasn't the check's zero, they were 0.05 V off. The measured values were interpolated or scaled from other doses, and the other elements and quantities are unchecked at this one. No measured shift was compared for Ce.", "limits": "There is no silicon channel, gate metal or fixed charge, and the layer was put at the interface by hand. The potentials have no explicit long-range electrostatics. PET-MAD's energies favour large dipoles more than r²SCAN's do, so it probably exaggerates differences between layers. The slab's free faces can set its gap. The melt's height is fixed by an assumed volume for each oxide, which the added thickness mostly repeats.", "note": "This is one small glass. Its step scatters from glass to glass by 0.6 to 1.2 V, depending on the layer, so only the mean of many is a prediction. A state's shares are as the DFT code divides it among the atoms, and another division would give other shares.", "zero_of_the_shifts": "The blank only adds HfO₂ to HfO₂, which should shift nothing, yet its vacuum step lies 0.21 ± 0.05 V from that of the stack with no layer, for an unknown cause. So the zero of these shifts is unsure by about that much, and those from the blank were mostly more negative than the measured ones.", "threshold_shift_of_all_cells_V": {"mean": -0.343, "standard_error": 0.061, "cells": 125, "mean_from_the_stack_with_no_layer": -0.133}, "r2SCAN": {"vacuum_step_hafnia_less_silica_eV": -0.68, "slab_gap_eV": 0.92, "highest_filled_state_shares": {"O": 0.96, "Si": 0.0, "Hf": 0.04, "Ce": 0.0}, "lowest_empty_state_shares": {"O": 0.03, "Si": 0.0, "Hf": 0.0, "Ce": 0.96}, "threshold_shift_V": -0.633, "largest_force_left_eV_per_angstrom": 0.102, "dopants": {"Ce": {"effective_coordination_number": 4.12, "oxygen_bond_angstrom": 2.182, "share_of_its_oxygens_on_Si": 0.47, "share_of_its_oxygens_on_Hf": 0.65}}, "Si_O_Si_bridges": 44, "oxygens_on_one_Si": 9, "O_O_bonds": 0}, "structure_from_the_learned_potentials": {"cell_angstrom": [10.5, 10.5, 28.0], "elements": "O Si O Si O O O Si Si Si Si O O O O O O O Si O O O O O O O O Si Si O O O Si Si Si Si O O O O O Si O Si Si O O Si O O O Si Si Si O O Si O O O O O O O O O O Si Si O O Si O O O O Hf O Hf O Hf O O O O O O O Hf O O O O Hf O Hf Hf Hf Hf Hf O O O O O O O O Hf Hf O O O O O O O O Hf Hf O O Hf O Hf O O Hf O Hf O Hf O O Hf O Hf O Hf Hf O Hf O O O O O O Ce O O Ce Ce Ce O O", "tags": "111000110111011110001100110111010010110011110001111000000001000001000001122112111111121221121221221122221211112111222112122222222112112122121122111111111111", "positions_angstrom": [[7.736, 6.797, 12.165], [10.418, 9.966, 13.373], [6.58, 2.62, 9.87], [8.991, 2.382, 6.389], [5.299, 9.043, 7.288], [9.316, 6.219, 5.303], [2.796, 7.691, 11.056], [8.738, 1.17, 11.675], [4.609, 7.704, 7.871], [3.471, 1.954, 12.019], [6.401, 2.888, 11.461], [1.87, 9.888, 10.249], [9.418, 9.768, 7.65], [0.576, 8.76, 12.429], [7.013, 5.662, 9.815], [0.703, 6.714, 10.983], [3.97, 5.425, 9.721], [3.86, 3.095, 8.176], [1.38, 1.75, 6.748], [6.755, 5.609, 5.295], [2.574, 2.983, 12.888], [4.772, 7.827, 9.455], [10.026, 8.776, 5.302], [5.055, 3.831, 6.036], [6.809, 4.364, 11.963], [8.596, 0.985, 10.066], [8.08, 2.36, 7.742], [4.064, 6.864, 10.537], [0.571, 5.173, 10.437], [3.326, 2.848, 15.573], [10.437, 7.407, 7.5], [7.321, 1.792, 12.231], [5.292, 5.45, 5.969], [2.692, 6.386, 6.32], [2.512, 0.631, 9.444], [8.342, 5.941, 8.928], [5.945, 3.486, 14.44], [9.641, 5.26, 9.643], [0.071, 2.704, 6.661], [8.96, 0.892, 5.684], [1.728, 4.363, 9.642], [1.225, 8.416, 10.859], [0.303, 4.576, 11.94], [9.751, 0.509, 16.045], [9.948, 10.167, 6.152], [8.339, 5.241, 7.488], [8.464, 3.611, 5.47], [7.495, 1.562, 9.019], [9.943, 2.17, 11.999], [0.731, 0.886, 16.672], [4.837, 2.84, 11.862], [4.161, 2.634, 6.654], [5.199, 0.071, 7.803], [8.218, 5.172, 5.869], [0.951, 0.298, 6.149], [2.693, 2.35, 5.982], [10.4, 7.28, 5.87], [2.547, 5.174, 7.413], [3.906, 0.121, 8.781], [10.39, 8.64, 9.85], [8.208, 7.57, 8.769], [5.4, 6.366, 7.336], [3.919, 6.022, 5.285], [6.625, 0.3, 8.51], [1.715, 1.569, 8.311], [2.842, 1.738, 10.577], [4.995, 1.237, 6.677], [9.597, 8.398, 8.5], [3.162, 4.442, 8.74], [3.12, 7.67, 7.214], [1.366, 6.71, 5.468], [6.679, 5.881, 11.386], [3.445, 8.098, 18.111], [1.837, 9.727, 22.71], [1.838, 6.23, 22.715], [0.091, 4.109, 16.762], [1.153, 7.906, 18.199], [1.836, 2.727, 22.711], [7.731, 3.299, 15.262], [4.801, 4.398, 17.243], [2.118, 7.092, 15.112], [0.332, 2.688, 19.117], [9.834, 9.78, 14.914], [5.718, 6.201, 18.963], [9.096, 10.327, 12.484], [4.242, 4.48, 20.701], [8.209, 3.058, 18.723], [9.492, 4.485, 20.7], [2.988, 7.978, 22.286], [4.325, 0.179, 15.909], [0.904, 9.742, 19.047], [9.496, 7.977, 20.701], [8.219, 5.764, 18.757], [2.985, 0.978, 22.283], [6.763, 0.98, 20.898], [6.588, 4.406, 18.41], [0.402, 9.728, 21.181], [5.653, 6.229, 21.185], [4.475, 6.473, 17.297], [7.385, 1.261, 18.462], [9.489, 0.984, 20.698], [1.517, 4.48, 20.896], [9.528, 9.732, 22.649], [9.526, 2.732, 22.651], [9.619, 8.015, 17.715], [9.53, 6.229, 22.657], [9.06, 4.308, 14.063], [2.352, 6.1, 17.097], [4.674, 9.535, 17.574], [2.011, 4.183, 16.634], [6.767, 4.481, 20.895], [2.962, 8.565, 14.07], [4.152, 6.284, 15.233], [9.234, 1.836, 15.193], [4.238, 0.979, 20.701], [7.089, 6.229, 22.714], [4.279, 9.73, 22.659], [3.848, 0.631, 12.854], [4.412, 2.224, 17.189], [8.234, 0.98, 22.283], [1.97, 4.905, 14.656], [4.279, 6.227, 22.654], [8.238, 7.978, 22.285], [1.522, 7.979, 20.895], [2.985, 4.477, 22.285], [7.086, 2.731, 22.712], [6.769, 7.978, 20.897], [5.649, 2.73, 21.185], [7.088, 9.728, 22.711], [1.524, 1.143, 18.507], [3.489, 0.614, 18.199], [5.65, 9.728, 21.186], [2.645, 2.912, 18.05], [6.214, 9.975, 18.844], [0.4, 2.73, 21.182], [5.676, 2.585, 19.016], [8.236, 4.48, 22.284], [1.514, 0.979, 20.894], [2.963, 10.422, 14.43], [0.402, 6.23, 21.185], [1.531, 8.49, 16.363], [9.797, 4.438, 18.578], [4.244, 7.985, 20.704], [4.276, 2.729, 22.653], [1.108, 0.567, 13.676], [7.496, 4.606, 16.629], [5.838, 7.966, 16.945], [0.205, 6.934, 14.499], [9.69, 6.351, 12.926], [0.477, 6.105, 19.047], [8.714, 0.275, 17.298], [4.166, 4.375, 14.068], [0.376, 3.062, 13.624], [7.83, 7.834, 18.487], [6.513, 1.902, 16.761], [5.146, 6.428, 11.696]]}, "structure_after_r2SCAN": {"cell_angstrom": [10.5, 10.5, 28.0], "elements": "O Si O Si O O O Si Si Si Si O O O O O O O Si O O O O O O O O Si Si O O O Si Si Si Si O O O O O Si O Si Si O O Si O O O Si Si Si O O Si O O O O O O O O O O Si Si O O Si O O O O Hf O Hf O Hf O O O O O O O Hf O O O O Hf O Hf Hf Hf Hf Hf O O O O O O O O Hf Hf O O O O O O O O Hf Hf O O Hf O Hf O O Hf O Hf O Hf O O Hf O Hf O Hf Hf O Hf O O O O O O Ce O O Ce Ce Ce O O", "tags": "111000110111011110001100110111010010110011110001111000000001000001000001122112111111121221121221221122221211112111222112122222222112112122121122111111111111", "positions_angstrom": [[7.843, 6.686, 12.175], [10.622, 9.911, 13.264], [6.721, 2.614, 9.899], [8.991, 2.382, 6.389], [5.299, 9.043, 7.288], [9.316, 6.219, 5.303], [2.827, 7.674, 11.02], [9.014, 1.189, 11.592], [4.609, 7.704, 7.871], [3.605, 1.743, 11.998], [6.566, 2.826, 11.486], [1.867, 9.842, 10.171], [9.418, 9.768, 7.65], [0.676, 8.651, 12.37], [7.031, 5.626, 9.834], [0.745, 6.679, 10.866], [3.972, 5.407, 9.744], [3.86, 3.095, 8.176], [1.38, 1.75, 6.748], [6.755, 5.609, 5.295], [2.802, 2.874, 12.833], [4.807, 7.816, 9.446], [10.026, 8.776, 5.302], [5.055, 3.831, 6.036], [6.663, 4.358, 12.03], [8.689, 0.933, 10.02], [8.08, 2.36, 7.742], [4.102, 6.861, 10.529], [0.585, 5.135, 10.383], [3.707, 2.62, 15.415], [10.437, 7.407, 7.5], [7.682, 1.92, 12.244], [5.292, 5.45, 5.969], [2.692, 6.386, 6.32], [2.509, 0.613, 9.422], [8.342, 5.941, 8.928], [6.227, 3.076, 14.435], [9.62, 5.218, 9.655], [0.071, 2.704, 6.661], [8.96, 0.892, 5.684], [1.725, 4.311, 9.594], [1.259, 8.367, 10.789], [0.422, 4.573, 11.911], [10.277, 0.292, 15.934], [9.948, 10.167, 6.152], [8.339, 5.241, 7.488], [8.464, 3.611, 5.47], [7.555, 1.523, 9.013], [10.308, 2.091, 11.829], [1.347, 0.562, 16.402], [5.045, 2.507, 11.884], [4.161, 2.634, 6.654], [5.199, 0.071, 7.803], [8.218, 5.172, 5.869], [0.951, 0.298, 6.149], [2.693, 2.35, 5.982], [10.4, 7.28, 5.87], [2.547, 5.174, 7.413], [3.906, 0.121, 8.781], [10.367, 8.629, 9.858], [8.208, 7.57, 8.769], [5.4, 6.366, 7.336], [3.919, 6.022, 5.285], [6.625, 0.3, 8.51], [1.715, 1.569, 8.311], [2.899, 1.667, 10.579], [4.995, 1.237, 6.677], [9.597, 8.398, 8.5], [3.162, 4.442, 8.74], [3.12, 7.67, 7.214], [1.366, 6.71, 5.468], [6.704, 5.869, 11.396], [4.017, 7.935, 17.784], [2.355, 9.437, 22.465], [2.356, 5.94, 22.469], [0.628, 3.824, 16.527], [1.661, 7.616, 18.005], [2.354, 2.437, 22.465], [8.067, 2.905, 15.13], [5.291, 4.162, 17.032], [2.579, 6.861, 14.932], [0.864, 2.396, 18.853], [10.158, 9.567, 14.808], [6.228, 5.965, 18.735], [9.277, 10.347, 12.452], [4.76, 4.19, 20.456], [8.696, 2.785, 18.56], [10.01, 4.195, 20.454], [3.506, 7.688, 22.041], [4.738, -0.048, 15.639], [1.446, 9.464, 18.813], [10.014, 7.687, 20.456], [8.713, 5.488, 18.55], [3.503, 0.688, 22.038], [7.281, 0.69, 20.652], [7.061, 4.141, 18.246], [0.92, 9.438, 20.936], [6.171, 5.939, 20.94], [5.014, 6.258, 17.06], [7.915, 0.975, 18.351], [10.007, 0.694, 20.453], [2.035, 4.19, 20.651], [10.046, 9.442, 22.404], [10.044, 2.442, 22.405], [10.137, 7.73, 17.525], [10.048, 5.939, 22.411], [9.295, 4.078, 13.948], [2.89, 5.909, 16.949], [5.276, 9.318, 17.258], [2.544, 3.962, 16.558], [7.285, 4.191, 20.65], [3.269, 8.379, 13.88], [4.643, 6.092, 15.01], [9.719, 1.628, 15.118], [4.756, 0.689, 20.455], [7.607, 5.939, 22.468], [4.797, 9.44, 22.413], [3.908, 0.411, 12.82], [4.933, 1.96, 16.921], [8.752, 0.69, 22.037], [2.456, 4.718, 14.574], [4.797, 5.937, 22.409], [8.756, 7.688, 22.039], [2.04, 7.689, 20.649], [3.503, 4.187, 22.039], [7.604, 2.441, 22.466], [7.287, 7.688, 20.651], [6.167, 2.44, 20.939], [7.606, 9.438, 22.466], [2.112, 0.855, 18.324], [4.059, 0.34, 17.962], [6.168, 9.438, 20.94], [3.215, 2.632, 17.897], [6.766, 9.663, 18.629], [0.918, 2.44, 20.936], [6.186, 2.306, 18.775], [8.754, 4.19, 22.039], [2.031, 0.689, 20.649], [3.117, 10.185, 14.446], [0.92, 5.94, 20.94], [1.951, 8.248, 16.162], [10.267, 4.132, 18.335], [4.762, 7.695, 20.458], [4.794, 2.439, 22.408], [1.322, 0.479, 13.545], [7.995, 4.247, 16.471], [6.435, 7.7, 16.709], [0.646, 6.585, 14.324], [9.828, 6.299, 12.922], [0.983, 5.786, 18.795], [9.331, 0.063, 17.238], [4.558, 4.133, 13.918], [0.67, 3.003, 13.546], [8.328, 7.546, 18.285], [7.036, 1.5, 16.576], [5.199, 6.472, 11.684]]}, "run_times": ["melt and quench of 2 cells with the learned potential PET-MAD, 64 runs (156 atoms): 2,606 to 5,207 s each on 4 vCPUs (AMD EPYC, Intel Xeon).", "r²SCAN relaxation, 128 runs (156 atoms): 310 to 4,120 s each on 16 vCPUs (AMD EPYC, Intel Xeon).", "HSE06 single point, 4 runs (156 atoms): 414 to 1,351 s each on 16 vCPUs (AMD EPYC)."]}